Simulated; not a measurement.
{"fragment": "AlH(CH3)F", "formula": "AlCH4F", "face": "Al₃Ta(110)", "about": "Part of a network of reactions for the thermal atomic layer deposition of Al3Ta on itself. The slab was cut from the crystal at rev-vdW-DF2's lattice (a = 3.846, c = 8.550 Å), and is 8.1 Å thick, with its lowest 57% of atoms held and Al outermost. In rev-vdW-DF2 it had the lowest surface energy of 23 endings of 9 low-index faces that aren't polar, each in its smallest cell, at chemical potentials midway between those of the film's equilibria with its two neighbouring solids. In rev-vdW-DF2's tests of this slab with Cl, CO and an adatom, a finer k-mesh than the energies' moved an energy of adsorption by up to 0.01 eV (0.7%), a wider cell (where the site was the same) by 0.01 eV (0.6%), and more held layers by 0.04 eV (2.3%), where the percentages are of those energies' mean size.", "method": "Plane-wave PAW DFT. rev-vdW-DF2 made the structures and vibrations, from starts that learned potentials proposed, and r²SCAN+rVV10, optB88-vdW and RPBE are single points on those structures. optB88-vdW is close kin to rev-vdW-DF2, so their agreement shows little, and RPBE has no dispersion, so it binds large fragments too weakly. A star marks what is adsorbed. Each fragment is alone in its cell on a clean face, where a film that grows is crowded and rough. Energies are electronic, with no zero-point energy unless they say so. The slab is Al66Ta18, with its lowest 48 atoms held, in a cell of 1.40 nm² by 25 Å, with a dipole correction. Its k-mesh is 2×2 shifted for structures and 3×3 for energies, which are extrapolated from a Gaussian smearing of 0.2 eV. Each energy had a search for lower electronic states. rev-vdW-DF2's also tested for a magnet, and the other methods have spin only where it found one. Free molecules and solids were relaxed in rev-vdW-DF2 too, in cells and meshes of their own, and each method has one cutoff for them and the slab. Atoms count as bonded within 1.22 times the sum of their covalent radii plus 0.1 Å, and hollows of different stacking aren't told apart. Wavenumbers are with the slab held still, so by the reduced mass the stretch of a bond to one of its atoms is too low, by up to about half where that atom is much the lighter.", "search": "The learned potential PET-MAD relaxed 112 starts, which were made by docking it at random sites. It then tried 64 changes to the lowest. Another learned potential relaxed 144 more starts. DFT relaxed 2 of the proposed structures.", "known_errors": ["Against 9 binding energies of H, O and small molecules on Ru, Rh and Ir, derived from measurements, the mean absolute error was 0.33 eV (29% of the mean size) in rev-vdW-DF2, 0.49 (43%) in r²SCAN+rVV10, 0.33 (29%) in optB88-vdW and 0.29 (25%) in RPBE. In rev-vdW-DF2, all of them were too strong. RPBE's error is mostly that of NH₃ and two alkanes, which it binds too weakly or not at all. In rev-vdW-DF2, 7 differences between them of over 0.2 eV (0.61 on average) were 25% off, and 100% had the right sign. So rev-vdW-DF2 missed our pass mark (0.2 eV and 25%, with differences under 50% off and 85% right in sign). Trends between faces are barely tested. No measured case had a halogen, a precursor or a large ligand, or was on Mo or a compound.", "In all 26 whole reactions that were checked against tabulated enthalpies (of metal halides, carbonyls and RuO₄), all four methods put the way from the gaseous precursor to the film too far uphill, by a mean 1.6 to 1.9 eV a molecule (47% to 57% of the mean size). Their spread doesn't show this error, and how it's shared among the steps is unknown.", "A random 75 early fragments were searched again, about three times as hard and from another seed. In rev-vdW-DF2 that found a state over 0.1 eV lower (3% of a mean formation energy) in 6 of them, by at most 0.8 eV. The larger ones among them had had about 50 to 65 starts on PET-MAD, where later ones have 112."], "first_starts_that_became_something_else_on_PET-MAD": {"Al(CH3)F* + H*": 6, "AlH(CH3)* + F*": 2}, "adsorption_energy_eV": {"reaction": "AlH(CH3)F(g) → AlH(CH3)F*", "rev-vdW-DF2": -2.02, "r²SCAN+rVV10": -2.32, "optB88-vdW": -2.0, "RPBE": -1.45, "range": "0.87 eV, 45% of their mean size (0.32 eV without RPBE)", "signs": "agree"}, "formation_energy_eV": {"reaction": "Al(solid) + CH4(g) + HF(g) → AlH(CH3)F* + 0.5 H2(g)", "rev-vdW-DF2": -2.3, "r²SCAN+rVV10": -2.49, "optB88-vdW": -2.52, "RPBE": -1.66, "range": "0.86 eV, 38% of their mean size (0.22 eV without RPBE)", "signs": "agree"}, "desorption": {"about": "Whole, by detailed balance with an ideal gas, assuming that every collision sticks with no barrier, on 15 sites a nm². It may react sooner. The adsorbate's atoms vibrate harmonically on a rigid slab, with imaginary modes and those under 50 cm⁻¹ raised to that, which understates the entropy of what is loosely bound.", "°C": [200, 300, 400], "rev-vdW-DF2_zero_point_change_on_adsorbing_eV": 0.05, "free_energy_of_adsorption_at_10_Pa_eV": {"rev-vdW-DF2": [-0.63, -0.36, -0.08], "r²SCAN+rVV10": [-0.94, -0.66, -0.38], "optB88-vdW": [-0.62, -0.34, -0.07], "RPBE": [-0.07, 0.21, 0.48]}, "log10_rate_constant_per_s": {"rev-vdW-DF2": [-2.7, 0.8, 3.3], "r²SCAN+rVV10": [-6.0, -1.8, 1.1], "optB88-vdW": [-2.6, 0.9, 3.4], "RPBE": [3.3, 5.8, 7.5], "range": [9.3, 7.6, 6.4], "range_without_RPBE": [3.4, 2.7, 2.3]}}, "in_rev-vdW-DF2": {"bonded": "Al to 2 Al and 1 Ta; F to 1 Al; H to 1 Al", "bonds_to_the_slab_Å": {"Al1–Al(s)": [2.65, 2.77], "Al1–Ta(s)": [2.81], "F6–Al(s)": [1.87], "H7–Al(s)": [1.73]}, "own_bonds_Å": {"Al1–C2": 1.96, "C2–H3": 1.1, "C2–H4": 1.1, "C2–H5": 1.1, "Al1–F6": 1.87, "Al1–H7": 1.81}, "bader_charge_e": -0.85, "bader_charges_e": {"Al1": 1.68, "C2": -0.71, "H3": 0.01, "H4": -0.01, "H5": -0.01, "F6": -0.96, "H7": -0.84}, "work_function_eV": {"clean": 4.01, "with_it": 4.15}, "d_band_centre_of_the_bonded_atoms_when_clean_eV": 0.47, "largest_move_of_a_slab_atom_Å": 0.12, "wavenumbers_cm-1": "67 100 111 134 161 193 225 340 438 584 634 647 658 1131 1177 1369 1395 1398 2921 2991 3004", "poses_and_their_eV_above_it_on_the_structures_mesh": [["Al to 2 Al and 1 Ta; F to 1 Al; H to 1 Al", 0.0], ["Al to 3 Al and 1 Ta; F to 1 Al; H to 1 Al", 0.0]], "structure_Å": "Al1 0.00 0.00 1.55; C2 -0.23 -1.05 3.19; H3 -0.23 -0.41 4.08; H4 -1.19 -1.61 3.18; H5 0.57 -1.79 3.31; F6 1.38 1.23 1.86; H7 -1.18 1.36 1.75; Ta(s) 0.12 -0.41 -1.23; Al(s) -1.32 1.76 0.08; Al(s) 1.57 1.74 0.07"}, "run_times": ["a search for a fragment's poses with the learned potential PET-MAD (91 atoms): 505 s on 16 vCPUs (Intel Xeon).", "relaxations with a learned potential, and not DFT (91 atoms): 25 s on one shared H100.", "rev-vdW-DF2 relaxation of a slab, 3 runs (84 to 91 atoms): 35 to 183 s each on 16 vCPUs (AMD EPYC).", "rev-vdW-DF2 single point on a slab, with a search for lower electronic states, 4 runs (84 to 91 atoms): 18 to 261 s each on 16 vCPUs (AMD EPYC).", "r²SCAN+rVV10 single point on a slab, with a search for lower electronic states, 2 runs (84 to 91 atoms): 126 to 352 s each on 16 vCPUs (AMD EPYC, Intel Xeon).", "optB88-vdW single point on a slab, with a search for lower electronic states, 2 runs (84 to 91 atoms): 29 to 48 s each on 16 vCPUs (AMD EPYC).", "RPBE single point on a slab, with a search for lower electronic states, 2 runs (84 to 91 atoms): 28 to 54 s each on 16 vCPUs (AMD EPYC).", "rev-vdW-DF2 force constants of an adsorbate by finite differences in the DFT code, 2 runs (91 atoms): 216 to 329 s each on 16 vCPUs (AMD EPYC)."]}